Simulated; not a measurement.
{"material": "amorphous In₅₆Ga₂₄Zn₂₀ oxide", "nominal_atomic_percent": {"Ga": 10.0, "In": 23.33, "O": 58.33, "Zn": 8.33}, "how_its_cells_were_made": "The learned potential PET-MAD-S 1.6 cooled 6 melts of about 100 atoms (starting temperature 3100 to 3700 K) at 73 to 240 K/ps, with its pressure corrected to DFT's, to 45% of their starting temperature, and then to 300 K in a few ps. VASP, in r²SCAN+rVV10 without spin, then relaxed each glass's atoms and volume at 0 K. Springs kept the hot anions from pairing. So fast a quench leaves more disorder than a real glass has, and the composition may really crystallise or unmix.", "cell": "Number 2 of 6. One cell's values scatter about the glass's.", "atoms_in_the_cell": {"Ga": 10, "In": 24, "O": 60, "Zn": 9}, "structure": {"method": "A learned potential's quench, last relaxed in r²SCAN+rVV10 by our DFT code.", "cubic_cell_side_angstrom": 11.068, "positions_angstrom": {"Ga": [[5.91, 8.89, 10.13], [1.73, 3.49, 1.96], [6.57, 3.33, 4.61], [6.88, 10.08, 4.34], [9.15, 0.68, 2.49], [5.33, 0.76, 6.79], [2.48, 6.5, 2.88], [2.87, 6.29, 5.63], [0.72, 1.72, 3.89], [10.55, 2.63, 0.33]], "In": [[4.31, 6.01, 8.48], [5.01, 8.88, 1.9], [7.25, 7.08, 7.78], [2.28, 0.29, 6.14], [2.51, 0.3, 1.7], [8.43, 1.7, 6.28], [7.72, 3.73, 0.56], [10.49, 5.74, 0.68], [6.48, 1.43, 9.77], [8.4, 10.07, 7.75], [10.16, 7.66, 8.78], [0.11, 1.83, 8.02], [3.34, 10.59, 9.26], [8.47, 9.43, 0.1], [4.79, 3.97, 1.82], [10.83, 8.66, 2.12], [10.74, 7.14, 5.49], [6.09, 6.73, 4.78], [9.3, 4.29, 3.76], [0.48, 10.63, 10.4], [3.1, 2.58, 10.0], [1.31, 5.37, 8.75], [2.28, 7.8, 11.07], [10.27, 10.14, 5.4]], "O": [[4.5, 10.91, 2.24], [2.92, 4.74, 2.6], [1.54, 6.8, 4.48], [9.94, 9.59, 9.57], [8.17, 10.58, 5.54], [9.5, 4.08, 10.59], [5.5, 11.06, 5.07], [4.23, 9.32, 10.77], [7.19, 3.34, 9.34], [6.93, 0.54, 7.83], [6.62, 8.2, 0.68], [6.28, 5.18, 1.09], [5.38, 7.72, 8.78], [2.38, 0.69, 3.91], [9.31, 7.65, 0.92], [0.29, 6.62, 10.1], [8.9, 5.19, 1.96], [10.13, 8.52, 4.04], [4.54, 1.28, 9.11], [3.83, 1.75, 6.17], [10.59, 1.4, 10.06], [2.89, 6.1, 9.93], [6.15, 2.34, 0.69], [2.2, 4.8, 6.51], [0.94, 6.88, 1.73], [9.84, 10.44, 1.3], [1.56, 3.32, 8.71], [9.63, 3.09, 7.36], [1.38, 9.59, 1.08], [1.78, 9.06, 9.38], [6.53, 8.23, 6.18], [3.49, 7.54, 1.75], [9.15, 2.27, 1.54], [8.74, 6.11, 8.71], [5.24, 2.79, 3.5], [2.31, 0.67, 10.72], [6.77, 10.72, 10.86], [1.16, 9.59, 5.97], [7.57, 8.8, 9.16], [10.35, 0.56, 3.9], [9.9, 0.35, 7.14], [4.23, 3.91, 8.58], [3.31, 2.78, 0.98], [0.42, 3.59, 3.58], [0.72, 4.03, 0.55], [9.43, 8.38, 6.87], [1.72, 0.51, 8.15], [0.9, 2.06, 5.82], [6.42, 2.58, 6.31], [0.94, 1.72, 1.91], [3.34, 7.39, 7.03], [0.59, 6.89, 7.42], [5.91, 5.59, 7.05], [7.15, 5.05, 4.27], [6.31, 8.49, 3.51], [4.13, 6.39, 4.33], [10.12, 5.21, 5.4], [8.29, 2.57, 4.35], [7.47, 11.04, 2.8], [4.1, 10.34, 7.28]], "Zn": [[0.61, 4.04, 5.57], [4.84, 8.66, 6.95], [3.08, 3.19, 7.1], [6.08, 3.79, 7.81], [4.32, 1.16, 4.04], [6.16, 0.66, 1.57], [8.91, 4.18, 8.72], [1.73, 8.54, 7.5], [7.57, 6.65, 1.44]]}}, "density": {"method": "The volume that VASP's r²SCAN+rVV10 gave after the learned potential's quench.", "known_error": "It was 4% from the measured density (root mean square) in 45 oxide glasses and dense films.", "g_per_cm3": 6.12}, "thermal_conductivity": {"method": "Calculated by the harmonic theory of Allen and Feldman, in r²SCAN+rVV10 without spin, by our plane-wave PAW DFT code. That relaxed the cell's atoms again at its volume, to 0.003 eV/Å, and found its force constants by perturbation theory, at 500 eV and Γ. They were interpolated to 4×4×4 wavevectors, with the long-ranged forces of the Born charges. A mode's diffusivity sums its couplings to the others by the heat flux, and we gave that sum's delta function a Gaussian's standard deviation of 0.96 meV, which is four spacings of the lower half of the modes. The modes have Bose–Einstein statistics, and the structure is frozen at every temperature. Anharmonicity, the long free paths of sound waves, any electrons' heat and a film's interfaces are left out.", "known_error": "It usually reads low, and it failed its check on films. For about 55 bulk oxide glasses at room temperature, it gave a median 0.8 of the measured value, and 0.65 to 1.1 for eight in ten. About a quarter of those were measured as diffusivities, which we multiplied by our own heat capacities. For 19 oxide and nitride films the median was 0.8 too, but that range was 0.5 to 1.6, and it predicted the changes between one laboratory's films no better than assuming none. In–Zn and In–Ga–Zn oxides read 0.45 to 0.75, and no oxide of Hf or Zr could be checked. Other temperatures are nearly unchecked, and the cold values can be much lower still, as Si₃N₄'s was at 100 K.", "at_300_k_w_per_m_k": 0.735, "along_x_y_and_z_at_300_k_w_per_m_k": [0.751, 0.748, 0.707], "by_temperature_w_per_m_k": {"100 K": 0.423, "150 K": 0.547, "200 K": 0.634, "250 K": 0.694, "300 K": 0.735, "400 K": 0.785, "500 K": 0.813, "600 K": 0.829}}, "dielectric_response": {"method": "Perturbation theory in r²SCAN+rVV10 by our DFT code, on a shifted 2×2×2 mesh, with the ions' part from the harmonic modes at Γ. One soft mode can dominate that part in a cell.", "known_error": "These weren't themselves checked against measurements. In 356 oxide cells both constants were a median 2% above those of a method in VASP, whose static constant erred by about 25% against measured oxides. That one was 1.6 to 1.8 times too high for five of nine films with much La or Zr, and only 0.4 to 0.6 of the four highest measured constants, those of Nb₂O₅, SrTa₂O₆, LaLuO₃ and a bismuth borate.", "electronic_dielectric_constant": 4.16, "static_dielectric_constant": 18.1, "mean_born_charges_e": {"Ga": 2.95, "In": 3.19, "O": -2.08, "Zn": 2.1}}, "notes_on_the_results": {"remarks": ["2 of the 6 melts showed Bragg peaks at first, and ended amorphous only when cooled again, faster."]}, "run_times": ["r²SCAN+rVV10 relaxation, perturbation theory with a field and Allen–Feldman sums in our DFT code (103 atoms): 821 s on 16 vCPUs (AMD EPYC)."]}